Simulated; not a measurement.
{"formula": "RbBaRhF6", "space_group": "F-43m", "property": "refractive index and optical absorption", "method": {"name": "r²SCAN by independent particles, moved to HSE06's gap, without excitons, local fields, phonons or spin–orbit coupling", "program": "dft", "known_error": "In our tests on 54 crystals with direct gaps over 1.2 eV, it missed the refractive index measured below the gap by 3% on average, while Abbe numbers were about a quarter too high, and absorption near the edge was often only half the measured."}, "notes": ["If this gap lies between the filled and the empty d levels of Rh, excitations within that shell can absorb light far below it.", "The onsets share the error of HSE06's gap. In our tests on 13 compounds of Ru, Rh or Os without moments, to which it gave under 2.3 eV, HSE06's gap was always wider than the measured one, by 0.35 eV on average.", "The remaining notes are on the crystal's structure and ground state.", "In our tests on compounds of Rh, Ir, Pd, Pt or Au with oxygen or a halogen, the gap in r²SCAN was typically 30 to 50% narrower than HSE06's, which may itself be too wide."], "caution": "Some of these results are doubtful; see the notes after them.", "structure": {"cell": {"a": 8.251}, "sites": [["Rb", "4a", 0, 0, 0], ["Ba", "4b", 0.5, 0.5, 0.5], ["Rh", "4c", 0.25, 0.25, 0.25], ["F", "24g", 0.0107, 0.25, 0.25]], "relaxed_in": "r²SCAN", "starting_structure": "a calculated one, made by putting other elements into a structure from the Materials Project or the Crystallography Open Database and relaxing it with the learned potential PET-OMat"}, "values": {"refractive_index_at_long_wavelengths": 1.6, "electronic_permittivity": 2.57, "refractive_index_at_589_nm": 1.62, "abbe_number": 65, "onset_of_direct_absorption_at_1_per_μm_eV": 4.92, "onset_above_band_gap_eV": 0.28, "onset_of_direct_absorption_at_10_per_μm_eV": 8.02, "direct_absorption_at_589_nm_per_μm": 0, "efficiency_of_an_ideal_solar_cell_0.5_μm_thick_by_direct_absorption_percent": 0.0}, "ground_state": {"method": "r²SCAN", "program": "dft", "energy_above_hull_meV_per_atom": 0, "magnetic_order": "none"}, "notes_on_the_results": {"notes": ["Every transition is moved up by 1.87 eV, which makes the least direct gap 4.64 eV, as in HSE06. That is also its band gap.", "The transition across r²SCAN's least direct gap, at X, is forbidden or nearly so: its Kane energy 2|p|²/m is under 0.01 eV. No transition at that point up to 3.0 eV higher has a mean Kane energy of 1 eV.", "Up to 12 eV, the mean ε₂, smoothed by 0.1 eV, has peaks of 5.1 at 8.3 eV and 4.8 at 9.2 eV.", "Spin–orbit coupling, which is left out, narrows the band gap by 0.09 eV, and may move the onsets by as much."]}, "run_times": {"this_property": ["HSE06 single point (9 atoms, 4×4×4 k-mesh): 21 s on 16 vCPUs (Intel Xeon).", "r²SCAN single point with independent-particle optics (9 atoms, 5×5×5 k-mesh, 79 bands, k·p interpolation between the k-points): 27 s on 4 vCPUs (Intel Xeon).", "r²SCAN single point with independent-particle optics (9 atoms, 5×5×5 k-mesh, 1 k-point for the optics, 26 empty bands): 11 s on 4 vCPUs (Intel Xeon).", "Together these used 8.1 vCPU-minutes."]}}